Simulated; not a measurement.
{"defect": "a vacancy of Ga", "place": "5.2 Å into the In₀.₅Ga₀.₅As from interface 1, the (001) interface of In₀.₅Ga₀.₅As under InP", "stack": "In₀.₅Ga₀.₅As on InP(001)", "series": ["the Ga vacancy in a stack of In₀.₅Ga₀.₅As on InP(001), by its depth at interface 1, the (001) interface of In₀.₅Ga₀.₅As under InP"], "model": "The clean cell has 192 atoms and is 11.8 × 11.8 Å in the plane. It repeats 19 Å of In₀.₅Ga₀.₅As and 16 Å of InP, with no vacuum. The cell is a coherent (001) superlattice of 19 Å of In₀.₅Ga₀.₅As and 16 Å of InP, with InP's r²SCAN lattice constant in the plane (a = 5.907 Å). The In₀.₅Ga₀.₅As is stretched by 0.3%. An alloy is ordered, so that each site's four neighbours have their sublattice's mean composition, and its band edges differ somewhat from a random one's. Both interfaces have In–As bonds. It was built from the ideal lattices, and r²SCAN relaxed its atoms and its period.", "method": "Plane-wave PAW DFT in our DFT code, with waves that fade out about a cutoff of 510 eV and end at 561, the one k-point (¼, ¼, ¼) and 0.01 eV of Gaussian smearing. The meta-GGA r²SCAN and the screened hybrid HSE06 each relaxed all the atoms, at a fixed lattice. The learned potential PET-MAD, which knows no charge, relaxed 70 starts near this site and proposed 32 forms. Rough neutral single points, and then the relaxed states' orbitals, suggested which charges could be stable with the Fermi level between about -0.2 and 1.2 eV on HSE06's scale below. No charge past ±4 was tried, nor past ±2 in a cell that differs from the clean one only by an O atom or an added H. r²SCAN relaxed the likeliest forms, and some that were built by rule, with the charge +3, +2, +1, 0, −1, −2 or −3. In each charge that it held, it also relaxed any new form among the lowest two that another learned potential found from those forms and 32 or more distortions. That search had two rounds, whose starts and forms are counted together, repeats included. The second had more and other distortions, and handed up to twice as many forms to r²SCAN. HSE06 relaxed the lowest of them and further starts, with the charge +3, +2, +1, 0, −1, −2 or −3. Each charge's lowest state was then solved again, in every functional, with a free spin and a search for lower electronic states. A charge counts only if it stays at the defect. Its periodic images are removed by this study's own solution of Komsa and Pasquarello's model, with a Gaussian charge and a fitted dipole between layers of calculated permittivity, lined up at the far atoms. As a check, HSE06 relaxed each state again in a cell of twice the area, without that search. A layer's band edges are calculated apart, in the same functional on a k-mesh, and lined up by the potential at its inner atoms. They are the bulk material's, and lack a thin layer's confinement, though a monolayer's are those of the lone sheet. A crystal's have r²SCAN's shift from spin–orbit coupling, which nothing else has, and a glass's lie in the tails of its bands. No energy has vibrations or temperature.", "known_errors": "Against 10 measured levels of dangling bonds at Si and SiC under SiO₂, HSE06 was 0.58 eV off on average (28% of the gap). That failed our check, as it did no better between like cases than predicting no change. On Si its +1/0 levels were on average 0.31 eV too low (28%), and its 0/−1 levels 0.13 eV too high (12%). On SiC those of a C adatom over a second-layer C, which may not be the measured centre, were 2.01 eV too high (62%). Against 46 measured levels of main-group defects in bulk crystals, placed in the middle of such stacks' channels, HSE06 gave a value for 43, and was 0.13 eV off on average (7% of the gap). That missed our marks, but beat predicting no change between like cases. Against 24 measured levels of transition metals placed likewise, HSE06 was 0.18 eV off on average (13% of the gap). That passed our check. Against 7 measured valence offsets of heterojunctions, HSE06 was 0.12 eV off on average (23% of their size). That missed our marks, but beat predicting no change between like cases. HSE06's isotropic hyperfine couplings were a median of 22% from 9 measured ones. That missed our marks, but beat predicting no change between like cases. This stack's HSE06 barrier for holes from In₀.₅Ga₀.₅As into InP, as a mean over its interfaces, is 0.11 eV (33%) over the median of 3 laboratories' measurements. A 4×4 k-mesh moved r²SCAN's formation energies of seven defects by up to 0.03 eV (about 1%) in a stack on Si that is 12 Å wide, and a Si vacancy's by 0.18 eV (about 5%) in one of 11 Å. The search for forms had one round unless the method says two, and it can miss a lower one, above all in a glass. After one round, a harder search put some charge over 0.1 eV lower in r²SCAN in 18 of 70 random defects, by 0.55 eV on average (19% of those formation energies) and up to 1.3. After two, a third round did so in 8 of 50 others, by 0.47 eV on average (23% of those formation energies) and up to 1.0. A state with fewer than two unpaired electrons had our DFT code's light search for lower electronic states, and its standard one lowered none of 180 such states. In 139 defects, VASP's r²SCAN levels on the same structures differed by 0.02 eV on average (0.8% of the first layer's HSE06 gap).", "notes": ["In HSE06's charge +3, +2, +1 and 0 a neighbouring As has moved into the vacant site and left its own, which makes another defect. So a level between such a charge and another joins two different defects.", "A cell of twice the area moves HSE06's energy of charge +1 by +0.17 eV, so the values aren't converged to better than that.", "HSE06's charge −1 has opposed spins, and is a broken-symmetry state.", "At a level outside the gap of In₀.₅Ga₀.₅As, one of the two charges would in time give its carrier to those bands. It stays at the defect here, since this thin cell's gap is wider or its own atoms hold it."], "conventions": "Edges, levels and orbitals count from each functional's own valence edge of In₀.₅Ga₀.₅As, where that layer comes nearest to the defect. A formation energy has the Fermi level there, and exchanges atoms with α-Ga. A solid element has its r²SCAN structure, a dense k-mesh, and no spin unless it's Cr, Mn, Fe, Co or Ni. A hybrid's energy for a metal is a doubtful zero, as the program often warned there of an unstable state, and its search lowered Co and Ni by 0.1 to 0.3 eV an atom. Atoms keep their numbers in the clean stack. The near atoms' places count from the defect's centre, with z across the layers. Each is at its periodic image nearest that, so a bond may cross the cell's edge. An IAO charge is an atom's charge in our DFT code's intrinsic atomic orbitals. A distortion includes any shift of whole layers against each other, which so small a cell can exaggerate.", "the_site_in_the_clean_stack_in_HSE06": {"atoms": [{"atom": "Ga80", "bonds_angstrom": ["As 2.483", "As 2.484", "As 2.485", "As 2.485"], "bond_angles_degrees": [105.9, 107.5, 107.5, 109.1, 113.4, 113.5], "iao_charge": 0.1}], "distances_between_its_neighbours_angstrom": [3.96, 4.01, 4.01, 4.05, 4.15, 4.15]}, "band_edges_eV": {"HSE06": {"In₀.₅Ga₀.₅As": {"valence": 0.0, "conduction": 0.51}, "InP": {"valence": -0.46, "conduction": 0.86}}, "HISS": {"In₀.₅Ga₀.₅As": {"valence": 0.0, "conduction": 0.83}, "InP": {"valence": -0.5, "conduction": 1.2}}, "TASK": {"In₀.₅Ga₀.₅As": {"valence": 0.0, "conduction": 0.82}, "InP": {"valence": -0.47, "conduction": 1.31}}, "r²SCAN": {"In₀.₅Ga₀.₅As": {"valence": 0.0, "conduction": 0.19}, "InP": {"valence": -0.42, "conduction": 0.58}}, "G₀W₀ from HSE06, in the bulk crystal, on HSE06's scale, with no like correction to the defect's levels": {"known_error": "G₀W₀'s edges aren't shown to be better than the hybrids'. It has no vertex terms or vibrations, its gap of Si is 1.41 eV, or 26% over the 1.12 measured at room temperature, and a start from r²SCAN made seven crystals' gaps 6 to 15% narrower.", "In₀.₅Ga₀.₅As": {"valence": -0.54, "conduction": 0.13}, "InP": {"valence": -1.03, "conduction": 0.44}}}, "lowest held charges as the Fermi level rises through the gap of In₀.₅Ga₀.₅As": {"HSE06": ["+1"], "HISS": ["+3", "+1", "−3"], "TASK": ["+1", "−2", "−3"], "r²SCAN": ["+1"]}, "charge_transition_levels": [{"charges": "+3/+2", "eV": {"HSE06": 0.16, "HISS": 0.39, "TASK": -0.06}, "against In₀.₅Ga₀.₅As": {"in the gap": ["HSE06", "HISS"], "under the valence edge": ["TASK"]}, "in_HSE06": {"both_charges_can_be_the_lowest": false, "from the edges of In₀.₅Ga₀.₅As, eV": {"over_valence": 0.16, "under_conduction": 0.35}, "from the edges of InP, eV": {"over_valence": 0.63, "under_conduction": 0.69}, "at the fixed atoms of charge +3": {"vertical_level_eV": 0.71, "relaxation_energy_eV": 0.55}, "eV in a cell of twice the area": 0.12}}, {"charges": "+3/+1", "eV": {"HSE06": -0.17, "HISS": 0.01, "TASK": -0.34, "r²SCAN": -0.4}, "against In₀.₅Ga₀.₅As": {"under the valence edge": ["HSE06", "TASK", "r²SCAN"], "in the gap": ["HISS"]}, "in_HSE06": {"both_charges_can_be_the_lowest": true, "mass_weighted_distortion_angstrom_root_u": 33.3, "note": "The two charges differ in their bonds, so the distortion and any relaxation energy include that rebonding, which may have a barrier.", "from the edges of In₀.₅Ga₀.₅As, eV": {"over_valence": -0.17, "under_conduction": 0.69}, "from the edges of InP, eV": {"over_valence": 0.29, "under_conduction": 1.03}, "eV in a cell of twice the area": -0.12}}, {"charges": "+2/+1", "eV": {"HSE06": -0.51, "HISS": -0.37, "TASK": -0.63}, "against In₀.₅Ga₀.₅As": {"under the valence edge": ["HSE06", "HISS", "TASK"]}, "in_HSE06": {"both_charges_can_be_the_lowest": false, "mass_weighted_distortion_angstrom_root_u": 33.1, "note": "The two charges differ in their bonds, so the distortion and any relaxation energy include that rebonding, which may have a barrier.", "from the edges of In₀.₅Ga₀.₅As, eV": {"over_valence": -0.51, "under_conduction": 1.02}, "from the edges of InP, eV": {"over_valence": -0.05, "under_conduction": 1.37}, "at the fixed atoms of charge +2": {"vertical_level_eV": 0.06, "relaxation_energy_eV": 0.57}, "eV in a cell of twice the area": -0.35}}, {"charges": "+1/0", "eV": {"HSE06": 0.93, "HISS": 1.15, "TASK": 0.83, "r²SCAN": 0.67}, "against In₀.₅Ga₀.₅As": {"over the conduction edge": ["HSE06", "HISS", "TASK", "r²SCAN"]}, "in_HSE06": {"both_charges_can_be_the_lowest": false, "mass_weighted_distortion_angstrom_root_u": 6.0, "from the edges of In₀.₅Ga₀.₅As, eV": {"over_valence": 0.93, "under_conduction": -0.42}, "from the edges of InP, eV": {"over_valence": 1.4, "under_conduction": -0.08}, "at the fixed atoms of charge +1": {"vertical_level_eV": 1.24, "relaxation_energy_eV": 0.31}, "at the fixed atoms of charge 0": {"vertical_level_eV": 0.53, "relaxation_energy_eV": 0.4}, "eV in a cell of twice the area": 0.85}}, {"charges": "+1/−3", "eV": {"HSE06": 0.56, "HISS": 0.71, "TASK": 0.43, "r²SCAN": 0.32}, "against In₀.₅Ga₀.₅As": {"over the conduction edge": ["HSE06", "r²SCAN"], "in the gap": ["HISS", "TASK"]}, "in_HSE06": {"both_charges_can_be_the_lowest": true, "mass_weighted_distortion_angstrom_root_u": 23.0, "note": "The two charges differ in their bonds, so the distortion and any relaxation energy include that rebonding, which may have a barrier.", "from the edges of In₀.₅Ga₀.₅As, eV": {"over_valence": 0.56, "under_conduction": -0.05}, "from the edges of InP, eV": {"over_valence": 1.03, "under_conduction": 0.3}, "eV in a cell of twice the area": 0.52}}, {"charges": "0/−1", "eV": {"HSE06": 0.54, "HISS": 0.55, "TASK": 0.17, "r²SCAN": 0.16}, "against In₀.₅Ga₀.₅As": {"over the conduction edge": ["HSE06"], "in the gap": ["HISS", "TASK", "r²SCAN"]}, "in_HSE06": {"both_charges_can_be_the_lowest": false, "mass_weighted_distortion_angstrom_root_u": 21.3, "note": "The two charges differ in their bonds, so the distortion and any relaxation energy include that rebonding, which may have a barrier.", "from the edges of In₀.₅Ga₀.₅As, eV": {"over_valence": 0.54, "under_conduction": -0.02}, "from the edges of InP, eV": {"over_valence": 1.0, "under_conduction": 0.32}, "eV in a cell of twice the area": 0.59}}, {"charges": "−1/−2", "eV": {"HSE06": 0.23, "HISS": 0.46, "TASK": 0.17, "r²SCAN": 0.06}, "against In₀.₅Ga₀.₅As": {"in the gap": ["HSE06", "HISS", "TASK", "r²SCAN"]}, "in_HSE06": {"both_charges_can_be_the_lowest": false, "from the edges of In₀.₅Ga₀.₅As, eV": {"over_valence": 0.23, "under_conduction": 0.29}, "from the edges of InP, eV": {"over_valence": 0.69, "under_conduction": 0.63}, "at the fixed atoms of charge −1": {"vertical_level_eV": 0.37, "relaxation_energy_eV": 0.14}, "at the fixed atoms of charge −2": {"vertical_level_eV": 0.12, "relaxation_energy_eV": 0.11}, "eV in a cell of twice the area": 0.2}}, {"charges": "−2/−3", "eV": {"HSE06": 0.54, "HISS": 0.7, "TASK": 0.52, "r²SCAN": 0.39}, "against In₀.₅Ga₀.₅As": {"over the conduction edge": ["HSE06", "r²SCAN"], "in the gap": ["HISS", "TASK"]}, "in_HSE06": {"both_charges_can_be_the_lowest": false, "from the edges of In₀.₅Ga₀.₅As, eV": {"over_valence": 0.54, "under_conduction": -0.03}, "from the edges of InP, eV": {"over_valence": 1.01, "under_conduction": 0.31}, "at the fixed atoms of charge −2": {"vertical_level_eV": 0.69, "relaxation_energy_eV": 0.14}, "at the fixed atoms of charge −3": {"vertical_level_eV": 0.43, "relaxation_energy_eV": 0.11}, "eV in a cell of twice the area": 0.45}}], "U = E(q+1) + E(q−1) − 2E(q), in eV, by q": {"+2": {"HSE06": -0.67, "HISS": -0.76, "TASK": -0.57}, "+1": {"HSE06": 1.44, "HISS": 1.52, "TASK": 1.46}, "0": {"HSE06": -0.39, "HISS": -0.6, "TASK": -0.66, "r²SCAN": -0.51}, "−1": {"HSE06": -0.31, "HISS": -0.09, "TASK": 0.0, "r²SCAN": -0.09}, "−2": {"HSE06": 0.32, "HISS": 0.24, "TASK": 0.35, "r²SCAN": 0.33}}, "charge_states": [{"charge": "+3", "formation_energy_eV": {"HSE06": 3.01, "HISS": 2.99, "r²SCAN": 3.62}, "in_HSE06": {"net_spin_moment_mu_B": 0, "atoms": [{"atom": "As84", "bonds_angstrom": {"As68": 2.464, "Ga96": 2.513, "In76": 2.652, "In92": 2.668}, "bond_angles_degrees": [103.5, 106.1, 107.6, 108.4, 110.1, 119.9], "iao_charge": -0.09, "iao_charge_in_the_clean_stack": -0.17}, {"atom": "As88", "bonds_angstrom": {"As68": 2.494, "Ga95": 2.53, "In73": 2.661, "In90": 2.67}, "bond_angles_degrees": [105.3, 105.5, 108.4, 109.8, 110.6, 116.6], "iao_charge": -0.09, "iao_charge_in_the_clean_stack": -0.17}, {"atom": "As68", "bonds_angstrom": {"As84": 2.464, "As88": 2.494, "As72": 2.498}, "bond_angles_degrees": [101.9, 104.2, 105.7], "iao_charge": 0.1, "iao_charge_in_the_clean_stack": -0.17}, {"atom": "As72", "bonds_angstrom": {"As68": 2.498, "Ga64": 2.527, "In74": 2.655, "In58": 2.659}, "bond_angles_degrees": [106.5, 107.0, 108.8, 109.8, 110.0, 114.4], "iao_charge": -0.09, "iao_charge_in_the_clean_stack": -0.17}, {"atom": "In60", "bonds_angstrom": {"As52": 2.565, "As54": 2.566, "As70": 2.567}, "bond_angles_degrees": [115.1, 118.6, 119.1], "iao_charge": 0.37, "iao_charge_in_the_clean_stack": 0.24}, {"atom": "Ga63", "bonds_angstrom": {"As51": 2.404, "As56": 2.411, "As71": 2.419}, "bond_angles_degrees": [117.9, 118.3, 120.4], "iao_charge": 0.24, "iao_charge_in_the_clean_stack": 0.11}, {"atom": "In75", "bonds_angstrom": {"As86": 2.566, "As83": 2.571, "As69": 2.577}, "bond_angles_degrees": [114.7, 118.0, 121.0], "iao_charge": 0.36, "iao_charge_in_the_clean_stack": 0.24}], "distances_across_the_defect_angstrom": {"As84–As68": 2.46, "As88–As68": 2.49, "As68–As72": 2.5, "As84–As88": 3.85, "As84–As72": 3.91, "As88–As72": 3.98}, "new_bonds_angstrom": {"As68–As72": 2.5, "As68–As84": 2.46, "As68–As88": 2.49}, "broken_bonds_angstrom": {"In60–As68": 4.42, "Ga63–As68": 4.67, "As68–In75": 4.44}, "largest_move_of_a_host_atom_angstrom": {"within 5 Å": 2.38, "beyond": 0.16}, "localised_orbitals": [{"eV": 0.68, "spin": "both", "filling": 0.0, "share_on_the_near_atoms": 0.62, "largest_shares": {"In60": 0.15, "In75": 0.14, "Ga63": 0.07, "As68": 0.07}}], "included_correction_for_periodic_images_eV": 0.21, "near_atoms_angstrom": {"As68": [-0.15, 0.02, 0.0], "As72": [1.36, -1.47, -1.32], "As88": [1.35, 1.32, 1.52], "As84": [-1.28, -1.5, 1.57], "In58": [2.93, 0.03, -2.85], "Ga64": [-0.01, -2.93, -2.86], "In73": [2.93, 2.9, 0.08], "Ga95": [-0.01, 2.87, 2.98], "In76": [-2.94, -2.97, 0.11], "In74": [2.97, -2.98, 0.16], "In92": [-2.91, -0.03, 3.08], "Ga96": [0.08, -3.04, 3.02], "In90": [2.98, -0.1, 3.08], "In60": [-3.25, -0.25, -3.15], "In75": [-3.24, 3.18, 0.33], "Ga63": [0.29, 3.32, -3.27], "As52": [-1.31, -1.42, -4.35], "As56": [1.36, 1.47, -4.38], "As67": [-1.37, -4.4, -1.42], "As71": [1.38, 4.42, -1.41], "As83": [-1.31, 4.42, 1.5], "As70": [-4.57, -1.53, -1.37], "As86": [-4.57, 1.36, 1.56], "As51": [-1.41, 4.54, -4.46], "As69": [-4.56, 4.45, -1.48], "As54": [-4.58, 1.55, -4.41]}}, "change of HSE06's formation energy in a cell of twice the area, eV": 0.06, "higher_forms_without_the_electronic_search": {"r²SCAN": [{"eV_higher": 0.03, "net_spin_moment_mu_B": 0, "new_bonds_angstrom": {"As68–As88": 2.51, "As72–As88": 2.48, "As84–As88": 2.5}, "broken_bonds_angstrom": {"In73–As88": 4.41, "As88–In90": 4.43, "As88–Ga95": 4.64}}]}}, {"charge": "+2", "formation_energy_eV": {"HSE06": 3.17, "HISS": 3.38}, "in_HSE06": {"net_spin_moment_mu_B": 1, "atoms": [{"atom": "As84", "bonds_angstrom": {"As68": 2.464, "Ga96": 2.51, "In76": 2.661, "In92": 2.668}, "bond_angles_degrees": [102.7, 106.0, 107.1, 109.2, 111.4, 119.1], "iao_charge": -0.1, "iao_charge_in_the_clean_stack": -0.17}, {"atom": "As88", "bonds_angstrom": {"As68": 2.493, "Ga95": 2.525, "In90": 2.666, "In73": 2.666}, "bond_angles_degrees": [105.6, 105.8, 109.3, 109.8, 110.3, 115.5], "iao_charge": -0.1, "iao_charge_in_the_clean_stack": -0.17}, {"atom": "As68", "bonds_angstrom": {"As84": 2.464, "As88": 2.493, "As72": 2.494}, "bond_angles_degrees": [103.2, 104.9, 106.0], "iao_charge": 0.13, "iao_charge_in_the_clean_stack": -0.17}, {"atom": "As72", "bonds_angstrom": {"As68": 2.494, "Ga64": 2.524, "In74": 2.661, "In58": 2.662}, "bond_angles_degrees": [107.0, 107.8, 108.3, 108.4, 111.1, 114.1], "iao_charge": -0.09, "iao_charge_in_the_clean_stack": -0.17}, {"atom": "In60", "bonds_angstrom": {"As70": 2.634, "As54": 2.637, "As52": 2.685}, "bond_angles_degrees": [104.0, 105.1, 106.1], "iao_charge": 0.18, "iao_charge_in_the_clean_stack": 0.24}, {"atom": "Ga63", "bonds_angstrom": {"As51": 2.408, "As56": 2.412, "As71": 2.419}, "bond_angles_degrees": [118.0, 118.4, 119.3], "iao_charge": 0.23, "iao_charge_in_the_clean_stack": 0.11}, {"atom": "In75", "bonds_angstrom": {"As86": 2.621, "As69": 2.631, "As83": 2.68}, "bond_angles_degrees": [105.6, 107.2, 108.0], "iao_charge": 0.2, "iao_charge_in_the_clean_stack": 0.24}], "distances_across_the_defect_angstrom": {"As84–As68": 2.46, "As88–As68": 2.49, "As68–As72": 2.49, "As84–As88": 3.88, "As84–As72": 3.93, "As88–As72": 3.98}, "new_bonds_angstrom": {"As68–As72": 2.49, "As68–As84": 2.46, "As68–As88": 2.49}, "broken_bonds_angstrom": {"In60–As68": 3.92, "Ga63–As68": 4.68, "As68–In75": 3.99}, "largest_move_of_a_host_atom_angstrom": {"within 5 Å": 2.42, "beyond": 0.16}, "hirshfeld_spins": {"In60": 0.21, "In75": 0.17, "As54": 0.07, "As69": 0.06}, "hyperfine_couplings_MHz": [{"atom": "In60", "isotope": "In-115", "isotropic": 700.3, "principal_values": [627.9, 636.9, 836.1]}, {"atom": "As68", "isotope": "As-75", "isotropic": 469.2, "principal_values": [460.0, 463.1, 484.4]}, {"atom": "In75", "isotope": "In-115", "isotropic": 362.5, "principal_values": [301.1, 308.5, 477.9]}, {"atom": "As54", "isotope": "As-75", "isotropic": 16.9, "principal_values": [-9.0, -7.3, 66.8]}], "localised_orbitals": [{"eV": 0.03, "spin": "down", "filling": 0.0, "share_on_the_near_atoms": 0.51, "largest_shares": {"In60": 0.18, "In75": 0.16, "As54": 0.06, "As69": 0.05}}, {"eV": 1.23, "spin": "down", "filling": 0.0, "share_on_the_near_atoms": 0.46, "largest_shares": {"As68": 0.12, "As72": 0.07, "Ga64": 0.04, "As88": 0.04}}], "included_correction_for_periodic_images_eV": 0.09, "near_atoms_angstrom": {"As68": [-0.12, -0.01, 0.01], "As88": [1.37, 1.31, 1.51], "As72": [1.38, -1.49, -1.32], "As84": [-1.28, -1.53, 1.57], "In60": [-2.98, 0.26, -2.66], "In75": [-3.01, 2.73, -0.15], "Ga64": [-0.05, -2.88, -2.87], "In58": [2.95, 0.05, -2.83], "Ga95": [-0.04, 2.87, 2.91], "In73": [2.95, 2.88, 0.05], "In76": [-2.96, -2.97, 0.08], "In92": [-2.94, -0.04, 3.04], "In74": [2.98, -3.03, 0.15], "In90": [2.99, -0.12, 3.07], "Ga96": [0.08, -3.08, 3.01], "As52": [-1.4, -1.28, -4.2], "Ga63": [0.27, 3.32, -3.25], "As83": [-1.39, 4.26, 1.34], "As56": [1.36, 1.48, -4.36], "As67": [-1.37, -4.41, -1.41], "As71": [1.4, 4.43, -1.42], "As70": [-4.52, -1.47, -1.4], "As86": [-4.53, 1.37, 1.49], "As54": [-4.55, 1.54, -4.35], "As69": [-4.54, 4.41, -1.48], "As51": [-1.41, 4.55, -4.45]}}, "change of HSE06's formation energy in a cell of twice the area, eV": 0.01}, {"charge": "+1", "formation_energy_eV": {"HSE06": 2.66, "HISS": 3.01, "r²SCAN": 2.81}, "in_HSE06": {"net_spin_moment_mu_B": 0, "atoms": [{"atom": "As84", "bonds_angstrom": {"As68": 2.48, "As88": 2.489, "As72": 2.5}, "bond_angles_degrees": [104.6, 105.6, 106.0], "iao_charge": 0.13, "iao_charge_in_the_clean_stack": -0.17}, {"atom": "As88", "bonds_angstrom": {"As84": 2.489, "Ga95": 2.518, "In73": 2.64, "In90": 2.667}, "bond_angles_degrees": [106.5, 107.9, 107.9, 109.6, 109.7, 115.0], "iao_charge": -0.1, "iao_charge_in_the_clean_stack": -0.17}, {"atom": "As68", "bonds_angstrom": {"As84": 2.48, "Ga63": 2.505, "In60": 2.662, "In75": 2.665}, "bond_angles_degrees": [102.8, 104.6, 105.7, 111.8, 112.0, 118.5], "iao_charge": -0.1, "iao_charge_in_the_clean_stack": -0.17}, {"atom": "As72", "bonds_angstrom": {"As84": 2.5, "Ga64": 2.531, "In58": 2.644, "In74": 2.666}, "bond_angles_degrees": [106.3, 108.0, 108.4, 109.3, 111.0, 113.5], "iao_charge": -0.1, "iao_charge_in_the_clean_stack": -0.17}, {"atom": "In76", "bonds_angstrom": {"As85": 2.684, "As70": 2.689, "As67": 2.749, "In92": 3.019}, "bond_angles_degrees": [97.6, 99.0, 99.6, 100.9, 102.3, 148.9], "iao_charge": 0.12, "iao_charge_in_the_clean_stack": 0.24}, {"atom": "In92", "bonds_angstrom": {"As102": 2.658, "As86": 2.681, "As100": 2.744, "In76": 3.019}, "bond_angles_degrees": [96.2, 99.8, 101.1, 101.5, 102.7, 148.8], "iao_charge": 0.14, "iao_charge_in_the_clean_stack": 0.25}, {"atom": "Ga96", "bonds_angstrom": {"As99": 2.395, "As104": 2.408, "As87": 2.415}, "bond_angles_degrees": [116.7, 117.7, 119.7], "iao_charge": 0.2, "iao_charge_in_the_clean_stack": 0.11}], "distances_across_the_defect_angstrom": {"As84–As68": 2.48, "As84–As88": 2.49, "As84–As72": 2.5, "As88–As68": 3.93, "As68–As72": 3.97, "As88–As72": 3.98}, "new_bonds_angstrom": {"As68–As84": 2.48, "As72–As84": 2.5, "In76–In92": 3.02, "As84–As88": 2.49}, "broken_bonds_angstrom": {"In76–As84": 3.79, "As84–In92": 3.82, "As84–Ga96": 4.64}, "largest_move_of_a_host_atom_angstrom": {"within 5 Å": 2.4, "beyond": 0.22}, "localised_orbitals": [{"eV": 1.21, "spin": "both", "filling": 0.0, "share_on_the_near_atoms": 0.47, "largest_shares": {"As84": 0.1, "As72": 0.06, "In76": 0.06, "In92": 0.05}}], "included_correction_for_periodic_images_eV": 0.03, "near_atoms_angstrom": {"As84": [-0.11, 0.01, 0.05], "As72": [1.39, -1.35, -1.42], "As88": [1.38, 1.46, 1.4], "As68": [-1.3, 1.57, -1.47], "In76": [-2.86, -2.57, 0.49], "In92": [-2.89, -0.44, 2.63], "Ga64": [-0.04, -2.88, -2.84], "Ga95": [-0.06, 2.86, 2.92], "In60": [-2.95, 0.02, -2.87], "In74": [2.97, -2.87, 0.1], "In90": [2.96, -0.05, 2.94], "In75": [-2.96, 2.96, 0.08], "In58": [2.99, 0.12, -2.93], "In73": [2.98, 3.03, 0.0], "Ga63": [0.06, 3.06, -2.95], "As67": [-1.42, -4.18, -1.21], "As100": [-1.5, 1.31, 4.21], "Ga96": [0.23, -3.32, 3.27], "As70": [-4.48, -1.47, -1.35], "As87": [1.39, -4.47, 1.49], "As104": [1.42, -1.58, 4.44], "As86": [-4.5, 1.39, 1.51], "As102": [-4.49, -1.61, 4.41], "As99": [-1.48, -4.45, 4.5], "As85": [-4.53, -4.42, 1.5]}}, "change of HSE06's formation energy in a cell of twice the area, eV": 0.17, "higher_forms_without_the_electronic_search": {"r²SCAN": [{"eV_higher": 0.18, "net_spin_moment_mu_B": 0, "new_bonds_angstrom": {"In58–In74": 2.99, "As68–As72": 2.5, "As72–As84": 2.5, "As72–As88": 2.48}, "broken_bonds_angstrom": {"In58–As72": 3.8, "Ga64–As72": 4.67, "As72–In74": 3.83}}, {"eV_higher": 1.19, "net_spin_moment_mu_B": 0}]}}, {"charge": "0", "formation_energy_eV": {"HSE06": 3.59, "HISS": 4.16, "r²SCAN": 3.48}, "in_HSE06": {"net_spin_moment_mu_B": 1, "atoms": [{"atom": "As84", "bonds_angstrom": {"As68": 2.491, "As88": 2.491, "As72": 2.501}, "bond_angles_degrees": [104.1, 105.6, 105.6], "iao_charge": 0.14, "iao_charge_in_the_clean_stack": -0.17}, {"atom": "As88", "bonds_angstrom": {"As84": 2.491, "Ga95": 2.521, "In73": 2.641, "In90": 2.68}, "bond_angles_degrees": [107.2, 107.6, 107.8, 108.9, 109.6, 115.5], "iao_charge": -0.11, "iao_charge_in_the_clean_stack": -0.17}, {"atom": "As68", "bonds_angstrom": {"As84": 2.491, "Ga63": 2.5, "In60": 2.659, "In75": 2.67}, "bond_angles_degrees": [102.9, 104.4, 105.5, 111.6, 112.1, 118.8], "iao_charge": -0.11, "iao_charge_in_the_clean_stack": -0.17}, {"atom": "As72", "bonds_angstrom": {"As84": 2.501, "Ga64": 2.526, "In58": 2.641, "In74": 2.68}, "bond_angles_degrees": [107.4, 107.7, 108.1, 109.1, 110.9, 113.4], "iao_charge": -0.1, "iao_charge_in_the_clean_stack": -0.17}, {"atom": "Ga96", "bonds_angstrom": {"As99": 2.488, "As104": 2.489, "As87": 2.528}, "bond_angles_degrees": [105.7, 106.0, 106.5], "iao_charge": -0.02, "iao_charge_in_the_clean_stack": 0.11}, {"atom": "In76", "bonds_angstrom": {"As85": 2.684, "As70": 2.696, "As67": 2.75, "In92": 2.993}, "bond_angles_degrees": [98.1, 98.9, 100.1, 102.2, 102.4, 147.2], "iao_charge": 0.12, "iao_charge_in_the_clean_stack": 0.24}, {"atom": "In92", "bonds_angstrom": {"As102": 2.662, "As86": 2.716, "As100": 2.753, "In76": 2.993}, "bond_angles_degrees": [94.7, 100.1, 100.2, 101.2, 101.3, 151.0], "iao_charge": 0.15, "iao_charge_in_the_clean_stack": 0.25}], "distances_across_the_defect_angstrom": {"As84–As68": 2.49, "As84–As88": 2.49, "As84–As72": 2.5, "As88–As68": 3.93, "As68–As72": 3.98, "As88–As72": 3.98}, "new_bonds_angstrom": {"As68–As84": 2.49, "As72–As84": 2.5, "In76–In92": 2.99, "As84–As88": 2.49}, "broken_bonds_angstrom": {"In76–As84": 3.78, "As84–In92": 3.76, "As84–Ga96": 4.09}, "largest_move_of_a_host_atom_angstrom": {"within 5 Å": 2.37, "beyond": 0.22}, "hirshfeld_spins": {"Ga96": 0.33, "In76": 0.08, "As104": 0.07, "As87": 0.06}, "hyperfine_couplings_MHz": [{"atom": "Ga96", "isotope": "Ga-69", "isotropic": 1987.5, "principal_values": [1923.3, 1924.8, 2114.3]}, {"atom": "In76", "isotope": "In-115", "isotropic": 992.7, "principal_values": [970.4, 983.1, 1024.5]}, {"atom": "As104", "isotope": "As-75", "isotropic": 174.8, "principal_values": [154.9, 159.0, 210.3]}, {"atom": "As87", "isotope": "As-75", "isotropic": 112.5, "principal_values": [91.4, 94.7, 151.4]}], "localised_orbitals": [{"eV": 0.54, "spin": "up", "filling": 1.0, "share_on_the_near_atoms": 0.42, "largest_shares": {"Ga96": 0.25, "In76": 0.07, "As104": 0.07, "As87": 0.06}}, {"eV": 1.37, "spin": "up", "filling": 0.0, "share_on_the_near_atoms": 0.45, "largest_shares": {"As84": 0.12, "As72": 0.07, "As68": 0.04, "In74": 0.03}}, {"eV": 1.39, "spin": "down", "filling": 0.0, "share_on_the_near_atoms": 0.42, "largest_shares": {"As84": 0.11, "As72": 0.06, "As88": 0.04, "As68": 0.03}}], "included_correction_for_periodic_images_eV": -0.01, "near_atoms_angstrom": {"As84": [-0.12, -0.01, 0.07], "As72": [1.39, -1.36, -1.4], "As88": [1.38, 1.45, 1.41], "As68": [-1.31, 1.56, -1.45], "In76": [-2.88, -2.58, 0.47], "In92": [-2.84, -0.5, 2.63], "Ga64": [-0.05, -2.88, -2.82], "Ga95": [-0.07, 2.87, 2.91], "In60": [-2.96, 0.02, -2.85], "In74": [2.94, -2.92, 0.13], "Ga96": [-0.12, -2.91, 2.96], "In58": [2.98, 0.11, -2.9], "In90": [2.93, -0.07, 2.99], "In75": [-2.96, 2.96, 0.11], "Ga63": [0.05, 3.06, -2.93], "In73": [2.98, 3.03, 0.02], "As67": [-1.42, -4.19, -1.21], "As100": [-1.49, 1.31, 4.21], "As87": [1.33, -4.42, 1.55], "As86": [-4.48, 1.36, 1.52], "As104": [1.42, -1.62, 4.43], "As70": [-4.51, -1.47, -1.37], "As99": [-1.41, -4.4, 4.47], "As102": [-4.47, -1.63, 4.4], "As85": [-4.52, -4.43, 1.5]}}, "change of HSE06's formation energy in a cell of twice the area, eV": 0.08, "higher_forms_without_the_electronic_search": {"HSE06": [{"eV_higher": 0.11, "net_spin_moment_mu_B": 1, "new_bonds_angstrom": {"As68–As84": 2.46, "In76–In92": 3.04, "As84–As88": 2.46}, "broken_bonds_angstrom": {"In76–As84": 3.75, "As84–In92": 3.24, "As84–Ga96": 4.6}}], "r²SCAN": [{"eV_higher": 0.1, "net_spin_moment_mu_B": 1, "new_bonds_angstrom": {"As68–As84": 2.47, "In76–In92": 3.04, "As84–As88": 2.47}, "broken_bonds_angstrom": {"In76–As84": 3.75, "As84–In92": 3.21, "As84–Ga96": 4.58}}]}}, {"charge": "−1", "formation_energy_eV": {"HSE06": 4.13, "HISS": 4.71, "r²SCAN": 3.63}, "in_HSE06": {"net_spin_moment_mu_B": 0, "atoms": [{"atom": "As84", "bonds_angstrom": {"Ga96": 2.461, "In76": 2.606, "In92": 2.635}, "bond_angles_degrees": [96.5, 100.0, 101.5], "iao_charge": -0.24, "iao_charge_in_the_clean_stack": -0.17}, {"atom": "As88", "bonds_angstrom": {"Ga95": 2.461, "In73": 2.606, "In90": 2.635}, "bond_angles_degrees": [96.5, 100.0, 101.5], "iao_charge": -0.24, "iao_charge_in_the_clean_stack": -0.17}, {"atom": "As68", "bonds_angstrom": {"Ga63": 2.463, "In60": 2.623, "In75": 2.626}, "bond_angles_degrees": [105.5, 111.3, 111.6], "iao_charge": -0.1, "iao_charge_in_the_clean_stack": -0.17}, {"atom": "As72", "bonds_angstrom": {"Ga64": 2.463, "In58": 2.624, "In74": 2.626}, "bond_angles_degrees": [105.4, 111.2, 111.6], "iao_charge": -0.1, "iao_charge_in_the_clean_stack": -0.17}], "distances_across_the_defect_angstrom": {"As84–As88": 3.48, "As84–As72": 3.7, "As88–As68": 3.7, "As84–As68": 3.98, "As88–As72": 3.98, "As68–As72": 4.11}, "largest_move_of_a_host_atom_angstrom": {"within 5 Å": 0.32, "beyond": 0.06}, "hirshfeld_spins": {"As68": 0.46, "As72": -0.46}, "localised_orbitals": [{"eV": -0.24, "spin": "down", "filling": 1.0, "share_on_the_near_atoms": 0.38, "largest_shares": {"As84": 0.13, "As88": 0.06, "As72": 0.04, "In73": 0.03}}, {"eV": -0.22, "spin": "up", "filling": 1.0, "share_on_the_near_atoms": 0.35, "largest_shares": {"As88": 0.12, "As84": 0.06, "As68": 0.04, "As98": 0.03}}, {"eV": 0.49, "spin": "up", "filling": 0.0, "share_on_the_near_atoms": 0.65, "largest_shares": {"As72": 0.4}}, {"eV": 0.49, "spin": "down", "filling": 0.0, "share_on_the_near_atoms": 0.65, "largest_shares": {"As68": 0.4}}], "included_correction_for_periodic_images_eV": 0.02, "near_atoms_angstrom": {"As84": [-1.13, -1.32, 1.32], "As88": [1.13, 1.32, 1.32], "As72": [1.34, -1.55, -1.42], "As68": [-1.34, 1.55, -1.42], "In58": [2.92, 0.01, -2.82], "In60": [-2.92, -0.01, -2.82], "In92": [-2.83, -0.08, 2.9], "In90": [2.83, 0.08, 2.9], "In76": [-2.88, -2.9, 0.19], "In73": [2.88, 2.9, 0.19], "Ga96": [-0.07, -2.91, 2.88], "Ga95": [0.07, 2.91, 2.88], "Ga63": [0.01, 3.0, -2.89], "Ga64": [-0.01, -3.0, -2.89], "In75": [-2.94, 2.96, 0.11], "In74": [2.94, -2.96, 0.11], "As67": [-1.39, -4.41, -1.4]}}, "change of HSE06's formation energy in a cell of twice the area, eV": 0.13, "higher_forms_without_the_electronic_search": {"HSE06": [{"eV_higher": 0.11, "net_spin_moment_mu_B": 0}], "r²SCAN": [{"eV_higher": 0.03, "net_spin_moment_mu_B": 2}, {"eV_higher": 0.28, "net_spin_moment_mu_B": 0, "new_bonds_angstrom": {"In60–In75": 2.9, "Ga63–In75": 2.83, "As68–As72": 2.5, "As68–As84": 2.48, "As68–As88": 2.51}, "broken_bonds_angstrom": {"In60–As68": 3.83, "Ga63–As68": 4.08, "As68–In75": 3.59}}, {"eV_higher": 0.39, "net_spin_moment_mu_B": 0, "new_bonds_angstrom": {"As68–As84": 2.5, "As72–As84": 2.52, "In76–In92": 2.9, "As84–As88": 2.51, "In92–Ga96": 2.78}, "broken_bonds_angstrom": {"In76–As84": 3.8, "As84–In92": 3.42, "As84–Ga96": 4.08, "As86–In92": 3.21}}, {"eV_higher": 0.51, "net_spin_moment_mu_B": 0, "new_bonds_angstrom": {"As68–As84": 2.64}, "broken_bonds_angstrom": {"As84–Ga96": 4.01}}, {"eV_higher": 0.54, "net_spin_moment_mu_B": 0, "new_bonds_angstrom": {"As68–As84": 2.52, "As84–As88": 2.56}, "broken_bonds_angstrom": {"In76–As84": 3.26, "As84–Ga96": 4.26}}]}}, {"charge": "−2", "formation_energy_eV": {"HSE06": 4.36, "HISS": 5.17, "r²SCAN": 3.7}, "in_HSE06": {"net_spin_moment_mu_B": 1, "atoms": [{"atom": "As84", "bonds_angstrom": {"Ga96": 2.447, "In92": 2.611, "In76": 2.611}, "bond_angles_degrees": [96.6, 99.7, 102.0], "iao_charge": -0.23, "iao_charge_in_the_clean_stack": -0.17}, {"atom": "As88", "bonds_angstrom": {"Ga95": 2.447, "In90": 2.61, "In73": 2.611}, "bond_angles_degrees": [96.6, 99.7, 102.0], "iao_charge": -0.23, "iao_charge_in_the_clean_stack": -0.17}, {"atom": "As68", "bonds_angstrom": {"Ga63": 2.447, "In60": 2.6, "In75": 2.633}, "bond_angles_degrees": [101.5, 107.0, 107.4], "iao_charge": -0.17, "iao_charge_in_the_clean_stack": -0.17}, {"atom": "As72", "bonds_angstrom": {"Ga64": 2.448, "In58": 2.601, "In74": 2.633}, "bond_angles_degrees": [101.6, 107.1, 107.4], "iao_charge": -0.17, "iao_charge_in_the_clean_stack": -0.17}], "distances_across_the_defect_angstrom": {"As84–As88": 3.45, "As84–As72": 3.63, "As88–As68": 3.63, "As68–As72": 3.78, "As84–As68": 3.86, "As88–As72": 3.87}, "largest_move_of_a_host_atom_angstrom": {"within 5 Å": 0.3, "beyond": 0.05}, "hirshfeld_spins": {"As72": 0.26, "As68": 0.26, "As65": 0.06, "As69": 0.06}, "hyperfine_couplings_MHz": [{"atom": "As72", "isotope": "As-75", "isotropic": 302.9, "principal_values": [212.1, 214.9, 481.8]}, {"atom": "As68", "isotope": "As-75", "isotropic": 300.3, "principal_values": [210.7, 213.5, 476.7]}, {"atom": "In74", "isotope": "In-115", "isotropic": -70.8, "principal_values": [-89.0, -86.1, -37.4]}, {"atom": "In75", "isotope": "In-115", "isotropic": -70.1, "principal_values": [-88.2, -85.4, -36.8]}], "localised_orbitals": [{"eV": -0.05, "spin": "up", "filling": 1.0, "share_on_the_near_atoms": 0.52, "largest_shares": {"As84": 0.15, "As88": 0.13, "In73": 0.04, "In76": 0.04}}, {"eV": -0.01, "spin": "down", "filling": 1.0, "share_on_the_near_atoms": 0.39, "largest_shares": {"As84": 0.11, "As88": 0.1, "As71": 0.03, "In73": 0.03}}, {"eV": 0.01, "spin": "up", "filling": 1.0, "share_on_the_near_atoms": 0.37, "largest_shares": {"As88": 0.08, "As84": 0.06, "As68": 0.05, "As72": 0.05}}, {"eV": 0.13, "spin": "down", "filling": 1.0, "share_on_the_near_atoms": 0.51, "largest_shares": {"As68": 0.1, "As72": 0.1, "As88": 0.08, "As84": 0.07}}, {"eV": 0.66, "spin": "down", "filling": 0.0, "share_on_the_near_atoms": 0.63, "largest_shares": {"As72": 0.21, "As68": 0.21, "As65": 0.05, "As69": 0.05}}], "included_correction_for_periodic_images_eV": 0.1, "near_atoms_angstrom": {"As84": [-1.14, -1.3, 1.36], "As88": [1.14, 1.3, 1.36], "As68": [-1.24, 1.43, -1.38], "As72": [1.24, -1.43, -1.38], "In60": [-2.9, 0.05, -2.82], "In58": [2.9, -0.05, -2.82], "In76": [-2.86, -2.87, 0.18], "In73": [2.86, 2.87, 0.18], "In92": [-2.85, -0.1, 2.92], "In90": [2.85, 0.1, 2.92], "In75": [-2.88, 2.9, 0.06], "In74": [2.88, -2.9, 0.06], "Ga96": [-0.1, -2.9, 2.89], "Ga95": [0.1, 2.9, 2.89], "Ga63": [-0.04, 2.95, -2.88], "Ga64": [0.04, -2.95, -2.88], "As67": [-1.37, -4.39, -1.41]}}, "change of HSE06's formation energy in a cell of twice the area, eV": 0.11, "higher_forms_without_the_electronic_search": {"r²SCAN": [{"eV_higher": 1.3, "net_spin_moment_mu_B": 1, "new_bonds_angstrom": {"In60–In75": 2.89, "Ga63–In75": 2.83, "As68–As84": 2.48, "As68–As88": 2.47}, "broken_bonds_angstrom": {"In60–As68": 3.82, "Ga63–As68": 3.93, "As68–In75": 3.05}}, {"eV_higher": 1.44, "net_spin_moment_mu_B": 1, "new_bonds_angstrom": {"In60–In75": 2.94, "Ga63–In75": 2.91, "As68–As72": 2.46, "As68–As84": 2.47}, "broken_bonds_angstrom": {"In60–As68": 3.3, "Ga63–As68": 4.0, "As68–In75": 3.63}}]}}, {"charge": "−3", "formation_energy_eV": {"HSE06": 4.9, "HISS": 5.87, "r²SCAN": 4.09}, "in_HSE06": {"net_spin_moment_mu_B": 0, "atoms": [{"atom": "As84", "bonds_angstrom": {"Ga96": 2.443, "In92": 2.601, "In76": 2.615}, "bond_angles_degrees": [96.8, 99.8, 103.3], "iao_charge": -0.22, "iao_charge_in_the_clean_stack": -0.17}, {"atom": "As88", "bonds_angstrom": {"Ga95": 2.443, "In90": 2.601, "In73": 2.615}, "bond_angles_degrees": [96.8, 99.7, 103.3], "iao_charge": -0.22, "iao_charge_in_the_clean_stack": -0.17}, {"atom": "As68", "bonds_angstrom": {"Ga63": 2.43, "In60": 2.59, "In75": 2.592}, "bond_angles_degrees": [98.9, 104.0, 104.1], "iao_charge": -0.24, "iao_charge_in_the_clean_stack": -0.17}, {"atom": "As72", "bonds_angstrom": {"Ga64": 2.43, "In58": 2.59, "In74": 2.593}, "bond_angles_degrees": [98.9, 104.0, 104.1], "iao_charge": -0.24, "iao_charge_in_the_clean_stack": -0.17}], "distances_across_the_defect_angstrom": {"As84–As88": 3.45, "As84–As72": 3.55, "As88–As68": 3.56, "As68–As72": 3.7, "As88–As72": 3.8, "As84–As68": 3.8}, "largest_move_of_a_host_atom_angstrom": {"within 5 Å": 0.29, "beyond": 0.07}, "localised_orbitals": [{"eV": 0.16, "spin": "both", "filling": 1.0, "share_on_the_near_atoms": 0.48, "largest_shares": {"As84": 0.14, "As88": 0.13, "In73": 0.04, "In76": 0.04}}, {"eV": 0.26, "spin": "both", "filling": 1.0, "share_on_the_near_atoms": 0.47, "largest_shares": {"As88": 0.08, "As68": 0.08, "As72": 0.07, "As84": 0.07}}, {"eV": 0.48, "spin": "both", "filling": 1.0, "share_on_the_near_atoms": 0.54, "largest_shares": {"As68": 0.16, "As72": 0.16, "As65": 0.05, "As69": 0.05}}], "included_correction_for_periodic_images_eV": 0.23, "near_atoms_angstrom": {"As84": [-1.14, -1.29, 1.37], "As88": [1.15, 1.29, 1.37], "As72": [1.2, -1.41, -1.3], "As68": [-1.2, 1.41, -1.3], "In58": [2.87, -0.1, -2.78], "In60": [-2.87, 0.1, -2.78], "In76": [-2.85, -2.86, 0.17], "In73": [2.85, 2.87, 0.17], "In92": [-2.87, -0.09, 2.91], "In90": [2.87, 0.09, 2.91], "Ga96": [-0.08, -2.9, 2.87], "Ga95": [0.08, 2.9, 2.87], "Ga64": [0.11, -2.93, -2.85], "Ga63": [-0.11, 2.94, -2.85], "In74": [2.89, -2.9, -0.02], "In75": [-2.89, 2.9, -0.02], "As67": [-1.36, -4.39, -1.42]}}, "change of HSE06's formation energy in a cell of twice the area, eV": 0.01}], "charges_tried_and_not_held": {"r²SCAN": {"+2": "a hole lay in the stack's own filled states, wholly or in part"}}, "agreement_of_the_functionals": {"formation_energies_of_one_sign": "7 of 7"}, "run_times": ["r²SCAN relaxation in our DFT code, 34 runs (191 to 192 atoms): 85 to 702 s each on 16 vCPUs (AMD EPYC, Intel Xeon, Intel Xeon 6975P-C, Intel Xeon Platinum 8488C).", "search of the defect's forms with the learned potential PET-MAD, 2 runs (191 atoms): 149 to 201 s each on 16 vCPUs (AMD EPYC, Intel Xeon).", "r²SCAN single point with a search for lower states in our DFT code, 6 runs (191 to 192 atoms): 127 to 910 s each on 32 vCPUs (AMD EPYC, AMD EPYC 9755, Intel Xeon).", "r²SCAN rough single points on the proposed forms in our DFT code, 8 runs (191 atoms): 144 to 370 s each on 16 vCPUs (AMD EPYC, Intel Xeon).", "r²SCAN relaxation in our DFT code, 25 runs (191 atoms): 176 to 1,371 s each on 32 vCPUs (AMD EPYC, AMD EPYC 9755, Intel Xeon).", "relaxations with a learned potential, and not DFT, 11 runs (191 atoms): 4 to 9 s each on one shared H100.", "r²SCAN single point with a search for lower states in our DFT code (191 atoms): 16 s on one H100.", "HSE06 relaxation in our DFT code (192 atoms): 293 s on 32 vCPUs (AMD EPYC).", "HSE06 single point with a search for lower states in our DFT code (192 atoms): 58 s on one H200.", "HSE06 relaxation in our DFT code, 17 runs (191 to 384 atoms): 20 to 565 s each on one H100.", "HSE06 single point with a search for lower states in our DFT code, 15 runs (191 atoms): 58 to 145 s each on one H100.", "HISS single point with a search for lower states in our DFT code, 8 runs (191 to 192 atoms): 73 to 104 s each on one H100.", "TASK single point with a search for lower states in our DFT code, 7 runs (191 atoms): 16 to 28 s each on one H100.", "TASK single point with a search for lower states in our DFT code (192 atoms): 143 s on 32 vCPUs (AMD EPYC).", "r²SCAN relaxation in our DFT code (192 atoms): 13 s on one H100."]}